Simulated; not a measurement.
{"property": "core-level binding energies and their shifts (XPS)", "surface": "amorphous Al₂O₃ with 7.2 OH per nm²", "species": "PhSH (benzenethiol), adsorbed whole. Its S is near enough to the surface's Al for a long or partial bond.", "structure_from": "r²SCAN+rVV10 in our DFT code relaxed it, after a search with a learned potential. It's the lowest structure found in which the adsorbate stays whole, and its reactions, which may lead lower, weren't searched for. In that functional it lies at -1.07 eV from the clean slab and the free adsorbate.", "series": ["Core levels after adsorption of H2S and the thiols, RSH, on amorphous Al₂O₃ with 7.2 OH per nm², changing the group R", "Core levels after adsorption of substituted benzenes on amorphous Al₂O₃ with 7.2 OH per nm², changing the substituent", "Core levels after adsorption of PhSH on hydroxylated amorphous oxides, changing the oxide"], "slab": "The slab was cut from a glass that the learned potential PET-MAD-S 1.6 quenched from the melt, and that r²SCAN+rVV10 relaxed to zero stress. Its lower part is held, and carries three split water molecules. That potential placed the water, and annealed the slab, and r²SCAN+rVV10 then chose among several forms. Here its cell has 36 Al, 61 O, 20 H, S and 6 C in all, on 1.11 nm², which makes 0.90 of the added species per nm². This is one patch of 1.1 nm² of one glass, whose sites differ from each other and from other patches'. The clean face is metastable, as a rearranged form of a slab of 111 atoms lies about 1.0 eV lower in r²SCAN+rVV10.", "definition": "A binding energy is the energy that takes one electron out of that atom's core shell, with the other electrons relaxed and the nuclei held, as in the main line of an X-ray photoelectron spectrum (XPS). It counts from the clean face's vacuum level, with the substrate's own lines held where they are on the clean face, as spectra are aligned in practice. A measured spectrum counts from the sample's Fermi level, and so lies several eV lower, so it's the distances between the lines here, the substrate's included, that compare with one. A shift is this line less the other, so that a positive one is a higher binding energy. Its initial-state part is the change in the depth of the shell's Kohn–Sham level without a hole, and its final-state part is the rest, which is negative where the hole is better screened. Satellites, multiplets and vibrations are left out.", "method": "Plane-wave PAW DFT in VASP 6.6.1, in r²SCAN, HSE06 and PBEsol, all on that one structure, with a cutoff of 450 eV, real-space projectors, Gaussian smearing of 0.05 eV, the Γ point, and the Coulomb kernel cut off across the vacuum. The PAW files are Al_GW, O, H, S_GW and C. Each energy is the difference of two self-consistent total energies, with and without the hole (ΔSCF). The hole is spherical and has no spin, and the rest of the core is frozen. The runs have no spin. The electron leaves the slab. Our own classical correction turns the thin slab, with a hole in every cell, into a thick solid with one hole. It treats the hole as a charge in a layered dielectric (after Komsa and Pasquarello, Phys. Rev. Lett. 110, 095505, 2013), whose permittivity is the slab's own answer to a field in r²SCAN. With a hole the bands' fillings are held, with few or no empty bands, so VASP's warnings of too few bands and of their order are expected. The energy is minimised until a step gains under 3 meV, or for at most 16 steps (twice, if those still gain over 30), in PBEsol from the ground state's orbitals, and then in each other functional from the last one's. That aims at the state which grows out of the ground state, though where the hole pulls an empty level down, electrons can drift into it. Charges are Bader's, from critic2, and count the hole's own. They're only a rough guide to a shift, since a hole makes its atom's basin swell, and the border between two atoms of one element moves easily. So a species' gain of Bader electrons overstates what the hole draws from the slab, most of all where its atom is bonded to the surface. A bond here is a distance within about 0.4 Å of the sum of two covalent radii.", "scale": "The calculation gives only differences, so each functional is made to match one measured line of each element, which no shift depends on: S 2p3/2 at 170.2 eV in H2S gas (as given by Jolly, 1980); C 1s at 290.84 eV in CH4 gas (as given by Wang and Chong, 2025); Al 2p3/2 at 72.7 eV from the Fermi level in aluminium (as given by Preobrajenski et al., 2021), with HSE06 made to match r²SCAN on AlCl3 gas instead; O 1s at 539.9 eV in H2O gas (as given by Ozaki et al., 2016). ", "known_errors": "Our lab check was on OH, water and small molecules on oxides, half of them on TiO₂. r²SCAN missed 14 measured shifts between two lines of one element in one sample by 0.30 eV on average, or 11% of their mean size (HSE06 by 0.31 eV and PBEsol by 0.29 eV), and by 1.1 at most, and had the right sign in 14 of the 14 of 0.2 eV or more. It missed 4 distances between lines of unlike elements by 0.34 eV on average, or 0.16% (HSE06 by 0.26 eV and PBEsol by 0.53 eV), and by 0.5 at most. That met our own marks. It had no case like this one, with such a species on this sort of substrate, so these values' errors may be larger. The scale of Al is set in a metallic crystal, and carries over to other materials less well. On such scales r²SCAN's binding energies of gases were off from measurements by -0.1 to +0.1 eV for Sn, -1.2 to -0.3 eV for Ti, -1.1 to -0.3 eV for Cr, +0.3 to +0.4 eV for Fe and +0.2 to +0.9 eV for Co (at most 0.3%), and no other element was tested. A distance between such a line and another element's has that error too, and shifts between like compounds should be surer. On the molecules by which we chose the PAW files, r²SCAN's shifts differed on average from those of all-electron PySCF, whose whole core relaxes, by 0.29 eV for S (6%; 6 molecules; 0.05 eV in the final-state part alone), 0.05 eV for C (1%; 10 molecules; 0.03 eV in the final-state part alone), 0.15 eV for Al (6%; 6 molecules; 0.09 eV in the final-state part alone) and 0.03 eV for O (2%; 8 molecules; 0.05 eV in the final-state part alone). In tests on a few insulators and semiconductors, a line moved by 0.03 eV on average and 0.16 at most with the holes twice as far apart, at the same coverage (21 holes, in PBEsol); by 0.03 eV on average and 0.10 at most with a thicker slab (9 holes, in PBEsol); by 0.01 eV on average and 0.08 at most with a finer k-mesh (15 holes, in PBEsol); by 0.03 eV on average and 0.13 at most with a cutoff of 600 eV and exact projectors (9 holes, in r²SCAN). Between our thin slabs of one compound, the distance of the substrate's own lines from each other varies by up to about 0.4 eV (0.7 in SrTiO₃). No shift of a surface species from a free molecule was checked against measurements, and such a one also has the error of the face's vacuum level. The lines are for this coverage, and include the field of the species in the other cells. In three PBEsol tests outside metals, a quarter of the coverage moved a line by 0.14 to 0.37 eV, or 14 to 27% of the species' change to the vacuum level. A line also depends on its structure: bonds 0.02 Å shorter moved one molecule's Hf 4f by 0.22 eV.", "substrate": {"about": "Its own lines are of a hole on one atom near the clean slab's middle, which is only 5 Å under its outermost atoms, moved by their initial-state shifts to the mean of that element's atoms there.", "binding_energy_eV": {"Al 2p3/2": {"r²SCAN": 79.2, "HSE06": 79.16, "PBEsol": 78.93}, "O 1s": {"r²SCAN": 536.03, "HSE06": 535.99, "PBEsol": 536.04}}, "standard_deviation_of_those_atoms'_levels_in_r²SCAN_eV": {"Al": 0.38, "O": 0.44}, "electronic_permittivity_in_the_slab's_middle_in_r²SCAN": 2.8, "change_of_the_vacuum_level_from_the_clean_face's_in_r²SCAN_eV": -0.4}, "lines": [{"line": "S 2p3/2", "atom": "S1", "which_is": "S in PhSH (which has no bond to the surface), bonded to H and C", "atoms_like_it_with_itself": 1, "bond_lengths_ang": {"H": [1.34], "C": [1.78]}, "height_over_the_clean_face's_outermost_heavy_atom_ang": 0.5, "binding_energy_eV": {"r²SCAN": 169.52, "HSE06": 169.58, "PBEsol": 169.45}, "shifts": [{"from": "free PhSH's S bonded to H and C", "eV": {"r²SCAN": 0.11, "HSE06": 0.15, "PBEsol": 0.02}, "initial-state_part_in_r²SCAN_eV": 1.05, "final-state_part_in_r²SCAN_eV": -0.94}], "in_r²SCAN": {"bader_charge_without_and_with_the_hole_e": [0.04, -0.07], "species'_gain_of_bader_electrons_with_the_hole": 0.11, "correction_for_the_hole's_images_already_included_eV": 3.05}}, {"line": "C 1s", "atom": "C2", "which_is": "C in PhSH (which has no bond to the surface), bonded to 2 C and S", "atoms_like_it_with_itself": 1, "bond_lengths_ang": {"C": [1.39, 1.4], "S": [1.78]}, "height_over_the_clean_face's_outermost_heavy_atom_ang": 0.8, "binding_energy_eV": {"r²SCAN": 291.01, "HSE06": 291.09, "PBEsol": 291.03}, "shifts": [{"from": "free PhSH's C bonded to 2 C and S", "eV": {"r²SCAN": -0.13, "HSE06": -0.12, "PBEsol": -0.22}, "initial-state_part_in_r²SCAN_eV": 0.71, "final-state_part_in_r²SCAN_eV": -0.84}], "in_r²SCAN": {"bader_charge_without_and_with_the_hole_e": [-0.16, -1.25], "species'_gain_of_bader_electrons_with_the_hole": 0.1, "correction_for_the_hole's_images_already_included_eV": 3.09}}, {"line": "C 1s", "atom": "C3", "which_is": "C in PhSH (which has no bond to the surface), bonded to H and 2 C", "atoms_like_it_with_itself": 5, "bond_lengths_ang": {"H": [1.08], "C": [1.39, 1.39]}, "height_over_the_clean_face's_outermost_heavy_atom_ang": 0.3, "binding_energy_eV": {"r²SCAN": 290.07, "HSE06": 290.14, "PBEsol": 290.07}, "shifts": [{"from": "free PhSH's C bonded to H and 2 C (the mean of 5 such atoms, at 290.27 eV in r²SCAN, which lie from 290.09 to 290.37)", "eV": {"r²SCAN": -0.2, "HSE06": -0.19, "PBEsol": -0.28}, "initial-state_part_in_r²SCAN_eV": 0.67, "final-state_part_in_r²SCAN_eV": -0.87}], "in_r²SCAN": {"bader_charge_without_and_with_the_hole_e": [-0.04, -1.23], "species'_gain_of_bader_electrons_with_the_hole": 0.08, "range_of_the_like_atoms'_initial-state_shifts_from_this_one_eV": [-0.11, 0.14], "correction_for_the_hole's_images_already_included_eV": 3.08}}], "agreement_of_the_functionals": {"shifts_whose_sign_they_agree_on": 2, "shifts_whose_sign_they_disagree_on": 0, "other_shifts_within_0.1_eV_of_zero_in_one_or_more": 1, "their_mean_span": "0.11 eV, or 72% of the shifts' mean size"}, "structure": {"about": "In Å, with z along the outward normal. The atoms with lines are numbered, and the rest of the species and the slab's nearest atoms follow.", "cell_ang": [[10.363, 0.0, 0.0], [-0.074, 10.699, 0.0], [0.0, 0.0, 24.0]], "atoms": ["S1 0.00 0.00 0.00", "C2 -0.89 -1.51 0.28", "C3 -2.15 -1.65 -0.27", "C -0.34 -2.54 1.05", "C -1.06 -3.72 1.23", "C -2.32 -3.87 0.66", "C -2.86 -2.83 -0.09", "H 1.22 -0.46 0.33", "H 0.65 -2.44 1.48", "H -0.62 -4.52 1.82", "H -2.87 -4.80 0.79", "H -3.84 -2.94 -0.55", "H -2.58 -0.87 -0.89", "H 0.09 -3.72 -0.78", "Al 0.71 0.15 -2.57", "O -0.86 -0.76 -2.94", "O -4.26 -1.73 -3.01", "H 3.80 -2.23 -0.36", "O 2.01 1.31 -1.86", "O -3.40 1.09 -2.93", "O 1.75 -1.34 -2.45", "H -2.98 4.57 -1.93", "O 0.71 -3.93 -1.49", "H 1.73 2.17 -1.48", "Al -1.76 0.67 -3.51", "O 3.16 -2.94 -0.48", "H -5.68 -2.21 -3.17", "Al -4.64 -0.12 -3.51", "O -0.42 1.68 -2.98", "Al -3.40 -2.88 -3.99", "H -3.78 2.37 -0.55", "O -1.82 -3.56 -3.34", "O -3.90 3.13 -1.12", "Al 2.26 -2.97 -1.95"]}, "run_times": ["the ground state of a slab in VASP, in PBEsol and then r²SCAN and then HSE06, with its answer to a field (124 atoms): 924 s on 16 vCPUs (AMD EPYC).", "a core hole of a slab in VASP, in PBEsol and then r²SCAN and then HSE06, 3 runs (124 atoms): 623 to 638 s each on 16 vCPUs (AMD EPYC)."]}